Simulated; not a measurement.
{"formula": "Bi2Fe4O9", "space_group": "Pbam", "property": "the band gap in LAK, TASK, mTASK or HLE17, semilocal stand-ins for a hybrid", "method": {"name": "a meta-GGA made for gaps, starting from the crystal as relaxed in r²SCAN+U (U = 2.5 eV on Fe)", "program": "VASP 6.6.1", "settings": {"functional": "TASK"}, "run_in": "TASK", "in_general": "Each meta-GGA is self-consistent on the ground state's structure and magnetic order, without spin–orbit coupling. Against measured gaps, our mean signed errors for s–p semiconductors and for insulators over 4.5 eV were: TASK +0.1 and −0.5 eV, mTASK +0.4 and +0.5, LAK −0.2 and −2.4, HLE17 −0.3 and −1.7, and r²SCAN −0.6 and −2.5. All were low for oxides with empty d shells, and TASK averaged −0.7 in oxides and fluorides. VASP gives the levels, and our own scripts find the band edges. Any check in GPAW calls Libxc through a wrapper of our own for LAK and HLE17, and makes some of its PAW files afresh.", "caveats": ["With Tl, Pb or Bi, TASK's gaps lay 0.9 eV over the measured ones on average in our 15 tests, partly for want of spin–orbit coupling."]}, "notes": ["With Tl, Pb or Bi, TASK's gaps lay 0.9 eV over the measured ones on average in our 15 tests, partly for want of spin–orbit coupling."], "structure": {"cell": {"a": 8.036, "b": 8.462, "c": 6.036}, "sites": [["Bi", "4g", 0.1796, 0.3245, 0], ["Fe", "4e", 0, 0, 0.2592], ["Fe", "4h", 0.1474, 0.6638, 0.5], ["O", "2d", 0, 0.5, 0.5], ["O", "4g", 0.1503, 0.0692, 0], ["O", "4h", 0.134, 0.0931, 0.5], ["O", "8i", 0.1304, 0.7938, 0.2415]], "relaxed_in": "r²SCAN+U (U = 2.5 eV on Fe)", "starting_structure": "a measured one from the Crystallography Open Database"}, "values": {"band_gap_in_TASK_in_eV": 2.4, "excess_of_the_least_direct_gap_over_the_band_gap_in_TASK_in_eV": 0}, "notes_on_the_results": {"notes": ["Band gap in TASK, by VASP, on the structure and in the magnetic order that r²SCAN+U gave: 2.40 eV, direct. That is in the zone of the magnetic cell, which is twice as large as the crystal's primitive cell and folds its bands.", "Band gap in r²SCAN+U itself, by our DFT code in the ground state: 2.60 eV, indirect.", "Moments within atomic spheres in TASK: Fe 3.70 to 3.99 μB (r²SCAN+U has 3.68 to 3.95), O 0.00 to 0.18 μB (r²SCAN+U has 0.00 to 0.18)."]}, "run_times": {"this_calculation": ["VASP, TASK ground state and band-edge search, including its r²SCAN start (60 atoms, 16 k-points, spin-polarised): 7.0 h on 60 vCPUs (Intel Xeon)."]}}